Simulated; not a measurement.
{"material": "amorphous B₀.₉Y₀.₁O₀.₉₁N₀.₃₉ on GaN", "family": "amorphous insulators on GaN and silicon carbide", "design": {"channel": "GaN", "host": "B", "guest": "Y", "share": 0.1, "nitrogen": 0.3}, "what": "one cell of amorphous B₀.₉Y₀.₁O₀.₉₁N₀.₃₉", "formula": "Y6B53N23O54", "method": "Quenched from the melt with the learned potential PET-MAD, which also gave the vibrations, and relaxed with its cell in r²SCAN (our DFT code). The gap with vibrations is from one snapshot, so its difference from the gap at rest is noisy. A gap is at Γ. It passes over one filled level for every 20 anions, and up to as many empty ones that are spread over fewer than ten atoms. The optical permittivity is from r²SCAN in VASP.", "check_against_measurements": {"summary": "Barriers for holes were compared with 18 photoemission values from three groups, mostly of simple oxides on GaN. A change of insulator within one group's values was 0.63 eV off, against 1.03 eV for predicting no change, but among the metal oxides alone it was hardly better than predicting no change. Barriers for electrons failed the same check (1.6 eV off, no better than no change), and oxynitrides, the interface's own dipole and the other properties are unchecked.", "properties": {"barrier for holes": {"bar": "missed, with an error in a change of 0.63 eV, where 0.5 was allowed and predicting no change gives 1.03", "least_change_taken_as_resolved": "0.65 eV"}}, "failed": {"barrier for electrons": "an error in a change of 1.63 eV, against a bar of 0.50 and 1.60 for predicting no change"}}, "known_limit": "Against 12 measured cases on GaN and SiC, ten of this method's conduction edges were within about 0.8 eV, as often high as low. MgO's was about 3 eV too low, and that of an oxide of Al and Ti 1.5 eV too high. So a change in the barrier for electrons between insulators was no better than predicting none.", "caveats": ["By our own rule, a cell is partly crystallised if its cations' strongest Bragg peak is over half a perfect crystal's. Glassy ones have 0.15 to 0.4 of it, and some lie between.", "The hybrid's gaps of these glasses can miss those of real films by about 2 eV either way. Silica's is 9.9 eV against a measured 8.9 (Afanas'ev and Stesmans, 2000), and MgO's barriers on GaN are 2.3 eV for holes and 0.1 for electrons, against a measured 1.2 and 2.8 (Supardan and colleagues, 2019)."], "quench_ps": 14.4, "partly_crystallised": false, "density_g_cm3": 2.241, "optical_permittivity_zz": 2.647, "gap_ev": {"r2scan": 4.415, "hse06": 5.446, "dielectric_dependent_pbe0": 7.36, "dielectric_dependent_pbe0_with_vibrations": 6.889}, "cations": {"B": {"anions_around": 2.925, "median_bond_angstrom": 1.4}, "Y": {"anions_around": 6.167, "median_bond_angstrom": 2.345}}, "largest_force_left_ev_angstrom": 0.061, "structure_from_learned_potential": {"lattice_angstrom": [[12.085, 0.0, 0.0], [0.0, 12.085, 0.0], [0.0, 0.0, 12.085]], "sites_fractional": [["B", 0.0744, 0.0712, 0.0217], ["Y", 0.5498, 0.5948, 0.8516], ["B", 0.9491, 0.7447, 0.6057], ["N", 0.5247, 0.9229, 0.4115], ["Y", 0.4512, 0.0847, 0.6769], ["B", 0.8339, 0.5253, 0.7907], ["B", 0.0036, 0.5549, 0.3111], ["O", 0.3276, 0.4384, 0.6907], ["N", 0.4339, 0.3548, 0.1115], ["O", 0.6603, 0.6415, 0.9765], ["B", 0.259, 0.1121, 0.1069], ["N", 0.1276, 0.5417, 0.8266], ["O", 0.9057, 0.5653, 0.3697], ["O", 0.0433, 0.7909, 0.6573], ["B", 0.3929, 0.6458, 0.1572], ["B", 0.389, 0.2449, 0.8815], ["O", 0.9669, 0.6549, 0.5367], ["B", 0.2705, 0.359, 0.7471], ["O", 0.2958, 0.8434, 0.4122], ["O", 0.7, 0.4219, 0.4549], ["Y", 0.2809, 0.7922, 0.5805], ["B", 0.1498, 0.0128, 0.4876], ["N", 0.9213, 0.5283, 0.8623], ["B", 0.725, 0.1151, 0.4261], ["O", 0.4716, 0.4995, 0.9806], ["B", 0.5466, 0.8227, 0.7007], ["B", 0.1567, 0.4982, 0.4499], ["B", 0.0809, 0.5902, 0.1267], ["O", 0.1255, 0.9087, 0.5341], ["B", 0.5967, 0.832, 0.4426], ["O", 0.4643, 0.7654, 0.6382], ["O", 0.4828, 0.3508, 0.4928], ["O", 0.2672, 0.3739, 0.2157], ["O", 0.6943, 0.1797, 0.2057], ["B", 0.0763, 0.284, 0.7389], ["O", 0.49, 0.6358, 0.2147], ["N", 0.3411, 0.6161, 0.5905], ["O", 0.3076, 0.9483, 0.8895], ["Y", 0.6093, 0.4096, 0.6359], ["B", 0.4767, 0.0304, 0.4206], ["O", 0.9677, 0.3148, 0.0095], ["B", 0.251, 0.9175, 0.3433], ["O", 0.2925, 0.153, 0.2064], ["B", 0.9035, 0.1758, 0.7559], ["O", 0.7834, 0.6765, 0.4645], ["N", 0.6689, 0.3766, 0.2586], ["B", 0.8864, 0.6293, 0.4585], ["B", 0.2317, 0.7063, 0.0705], ["O", 0.551, 0.9392, 0.6948], ["O", 0.8847, 0.2166, 0.8587], ["B", 0.7289, 0.0731, 0.2336], ["B", 0.6622, 0.4554, 0.3497], ["O", 0.3371, 0.0696, 0.0374], ["O", 0.6308, 0.3459, 0.0585], ["O", 0.8161, 0.1205, 0.7033], ["B", 0.5035, 0.8498, 0.3184], ["B", 0.2492, 0.4747, 0.1609], ["B", 0.3467, 0.8414, 0.1907], ["O", 0.2582, 0.7956, 0.7813], ["B", 0.4483, 0.6447, 0.6313], ["B", 0.693, 0.2613, 0.2836], ["B", 0.1351, 0.6107, 0.9167], ["O", 0.7195, 0.0388, 0.3448], ["B", 0.7694, 0.7639, 0.5334], ["O", 0.1818, 0.304, 0.7023], ["N", 0.7193, 0.2306, 0.3955], ["O", 0.7307, 0.0852, 0.5379], ["B", 0.2959, 0.5109, 0.6074], ["N", 0.8471, 0.7998, 0.6129], ["O", 0.7114, 0.5134, 0.1217], ["B", 0.7654, 0.1699, 0.6095], ["O", 0.53, 0.5755, 0.661], ["N", 0.7502, 0.2837, 0.5921], ["B", 0.6671, 0.4129, 0.1431], ["B", 0.0541, 0.0956, 0.6388], ["O", 0.4748, 0.0999, 0.507], ["B", 0.0354, 0.4742, 0.829], ["B", 0.4157, 0.4682, 0.0668], ["N", 0.3392, 0.5407, 0.1277], ["N", 0.0227, 0.3555, 0.817], ["O", 0.0151, 0.9909, 0.6723], ["B", 0.5594, 0.6467, 0.3045], ["O", 0.5296, 0.2452, 0.7309], ["N", 0.218, 0.6888, 0.9531], ["O", 0.1414, 0.4816, 0.1262], ["O", 0.3176, 0.3237, 0.8463], ["B", 0.8245, 0.9088, 0.1546], ["O", 0.9918, 0.5784, 0.2006], ["B", 0.0566, 0.8982, 0.6246], ["O", 0.3093, 0.9577, 0.688], ["N", 0.4961, 0.2671, 0.9304], ["O", 0.0416, 0.6012, 0.0027], ["O", 0.1942, 0.0122, 0.3855], ["B", 0.5495, 0.3062, 0.8269], ["B", 0.7296, 0.5908, 0.0405], ["O", 0.9404, 0.1135, 0.4346], ["N", 0.8491, 0.6275, 0.0357], ["B", 0.3345, 0.05, 0.9265], ["B", 0.9135, 0.9744, 0.9189], ["B", 0.5238, 0.3205, 0.034], ["O", 0.8335, 0.9383, 0.8642], ["N", 0.5659, 0.7533, 0.3558], ["O", 0.2593, 0.9058, 0.2292], ["B", 0.3756, 0.3313, 0.2088], ["B", 0.9323, 0.5847, 0.9662], ["O", 0.1503, 0.6802, 0.1443], ["O", 0.5979, 0.406, 0.816], ["O", 0.1308, 0.1029, 0.5545], ["O", 0.6288, 0.7741, 0.7555], ["O", 0.2118, 0.4691, 0.5364], ["O", 0.6155, 0.557, 0.3456], ["Y", 0.7431, 0.9217, 0.7046], ["N", 0.0024, 0.0105, 0.97], ["Y", 0.0781, 0.3035, 0.1429], ["B", 0.9639, 0.1796, 0.3603], ["O", 0.9881, 0.2482, 0.2833], ["B", 0.2998, 0.7216, 0.8685], ["B", 0.4516, 0.3053, 0.4066], ["O", 0.7594, 0.5227, 0.721], ["N", 0.4135, 0.2655, 0.3079], ["N", 0.7759, 0.0029, 0.1566], ["B", 0.3764, 0.1525, 0.2833], ["O", 0.675, 0.8306, 0.5237], ["N", 0.1029, 0.5198, 0.3617], ["B", 0.73, 0.3111, 0.4804], ["O", 0.4522, 0.8676, 0.2222], ["B", 0.9558, 0.2974, 0.9008], ["N", 0.8743, 0.8104, 0.15], ["B", 0.2919, 0.9046, 0.7849], ["N", 0.013, 0.1868, 0.7035], ["N", 0.1465, 0.1351, 0.0744], ["N", 0.3353, 0.7449, 0.1234], ["O", 0.3611, 0.1329, 0.8521], ["O", 0.4171, 0.0602, 0.3253], ["O", 0.4038, 0.6952, 0.8619], ["B", 0.8695, 0.7172, 0.1004]]}, "structure_after_r2scan": {"lattice_angstrom": [[12.437, 0.16, -0.228], [0.16, 11.685, 0.354], [-0.228, 0.354, 11.705]], "sites_fractional": [["B", 0.0654, 0.0476, 0.0293], ["Y", 0.5553, 0.5927, 0.8508], ["B", 0.9435, 0.7364, 0.6097], ["N", 0.5111, 0.9257, 0.4195], ["Y", 0.4604, 0.1014, 0.6725], ["B", 0.8093, 0.5298, 0.8136], ["B", 0.0014, 0.573, 0.3077], ["O", 0.3202, 0.4469, 0.7065], ["N", 0.4418, 0.3671, 0.1246], ["O", 0.7349, 0.545, 0.906], ["B", 0.2455, 0.1054, 0.1053], ["N", 0.1246, 0.5427, 0.8212], ["O", 0.9042, 0.5741, 0.3581], ["O", 0.0348, 0.7817, 0.661], ["B", 0.3917, 0.6688, 0.146], ["B", 0.3765, 0.2552, 0.8932], ["O", 0.9617, 0.6526, 0.5329], ["B", 0.2523, 0.3747, 0.7645], ["O", 0.2785, 0.845, 0.3891], ["O", 0.7072, 0.4156, 0.4509], ["Y", 0.2936, 0.8064, 0.5657], ["B", 0.1327, 0.015, 0.4786], ["N", 0.9221, 0.5477, 0.8495], ["B", 0.7348, 0.097, 0.4368], ["O", 0.4959, 0.5327, 0.0099], ["B", 0.5469, 0.8268, 0.7019], ["B", 0.1517, 0.5143, 0.4516], ["B", 0.0881, 0.6144, 0.1132], ["O", 0.1228, 0.9053, 0.5342], ["B", 0.5903, 0.8309, 0.4478], ["O", 0.4693, 0.7733, 0.6328], ["O", 0.501, 0.329, 0.5004], ["O", 0.2766, 0.3878, 0.2227], ["O", 0.6937, 0.1632, 0.2078], ["B", 0.0709, 0.2913, 0.7409], ["O", 0.4905, 0.6606, 0.2016], ["N", 0.3478, 0.6237, 0.5855], ["O", 0.3009, 0.9567, 0.88], ["Y", 0.6309, 0.4098, 0.6385], ["B", 0.4639, 0.0357, 0.4151], ["O", 0.9804, 0.3276, 0.0173], ["B", 0.2338, 0.932, 0.3236], ["O", 0.2754, 0.1683, 0.1989], ["B", 0.918, 0.167, 0.7723], ["O", 0.7793, 0.6745, 0.4608], ["N", 0.6747, 0.3702, 0.253], ["B", 0.8818, 0.631, 0.4532], ["B", 0.2307, 0.7285, 0.0539], ["O", 0.5553, 0.9461, 0.6916], ["O", 0.9047, 0.2078, 0.8765], ["B", 0.7189, 0.0474, 0.2414], ["B", 0.6668, 0.4513, 0.3413], ["O", 0.3255, 0.0784, 0.0323], ["O", 0.6268, 0.3444, 0.0528], ["O", 0.8328, 0.1054, 0.7247], ["B", 0.4899, 0.8568, 0.32], ["B", 0.2541, 0.493, 0.1638], ["B", 0.338, 0.8652, 0.1765], ["O", 0.259, 0.8098, 0.7609], ["B", 0.453, 0.649, 0.6264], ["B", 0.6988, 0.2485, 0.2825], ["B", 0.1363, 0.6201, 0.9032], ["O", 0.7184, 0.0169, 0.3609], ["B", 0.764, 0.7555, 0.5381], ["O", 0.1731, 0.3171, 0.7088], ["N", 0.7312, 0.2166, 0.3992], ["O", 0.7465, 0.0665, 0.5553], ["B", 0.2959, 0.5214, 0.6128], ["N", 0.8405, 0.7865, 0.6215], ["O", 0.7159, 0.514, 0.1087], ["B", 0.7804, 0.1554, 0.6247], ["O", 0.5347, 0.5762, 0.6566], ["N", 0.7621, 0.2716, 0.599], ["B", 0.6695, 0.4107, 0.134], ["B", 0.0546, 0.0959, 0.6409], ["O", 0.4874, 0.1287, 0.4806], ["B", 0.0256, 0.4877, 0.8201], ["B", 0.4283, 0.4878, 0.0833], ["N", 0.3429, 0.558, 0.1298], ["N", 0.0139, 0.3641, 0.8128], ["O", 0.0221, 0.9861, 0.6773], ["B", 0.5593, 0.6544, 0.2959], ["O", 0.5512, 0.2289, 0.7487], ["N", 0.2198, 0.6965, 0.9375], ["O", 0.1457, 0.503, 0.1316], ["O", 0.2933, 0.3319, 0.8737], ["B", 0.795, 0.8667, 0.1779], ["O", 0.9931, 0.6133, 0.1895], ["B", 0.0567, 0.8908, 0.6277], ["O", 0.322, 0.979, 0.6733], ["N", 0.4819, 0.2741, 0.9399], ["O", 0.0463, 0.6237, 0.99], ["O", 0.1707, 0.0194, 0.3711], ["B", 0.5451, 0.3015, 0.8367], ["B", 0.7671, 0.5612, 0.0177], ["O", 0.9445, 0.0772, 0.4086], ["N", 0.8607, 0.6258, 0.034], ["B", 0.3277, 0.059, 0.919], ["B", 0.9138, 0.9344, 0.937], ["B", 0.5193, 0.3245, 0.0426], ["O", 0.8369, 0.8948, 0.8804], ["N", 0.5577, 0.7575, 0.358], ["O", 0.2491, 0.9343, 0.2052], ["B", 0.3832, 0.3402, 0.2231], ["B", 0.9395, 0.6008, 0.9537], ["O", 0.1526, 0.7071, 0.1312], ["O", 0.5818, 0.4073, 0.8178], ["O", 0.1178, 0.1073, 0.546], ["O", 0.6212, 0.7702, 0.7717], ["O", 0.2077, 0.4884, 0.5437], ["O", 0.6188, 0.5574, 0.3287], ["Y", 0.7468, 0.9119, 0.7148], ["N", 0.9981, 0.9748, 0.9896], ["Y", 0.0998, 0.3007, 0.1475], ["B", 0.9739, 0.1609, 0.3489], ["O", 0.0061, 0.2471, 0.2882], ["B", 0.3001, 0.7241, 0.8525], ["B", 0.4685, 0.2522, 0.4319], ["O", 0.7658, 0.5054, 0.7145], ["N", 0.4108, 0.2565, 0.3191], ["N", 0.7419, 0.9651, 0.1656], ["B", 0.3542, 0.1584, 0.2863], ["O", 0.6681, 0.8221, 0.5322], ["N", 0.0995, 0.5337, 0.3557], ["B", 0.7392, 0.3003, 0.4822], ["O", 0.4383, 0.8876, 0.2205], ["B", 0.9636, 0.3026, 0.9074], ["N", 0.8544, 0.7708, 0.1878], ["B", 0.294, 0.9201, 0.7701], ["N", 0.0176, 0.1856, 0.7101], ["N", 0.1344, 0.1211, 0.0707], ["N", 0.3308, 0.7711, 0.1055], ["O", 0.3619, 0.1453, 0.8437], ["O", 0.3775, 0.0544, 0.3391], ["O", 0.3993, 0.689, 0.8448], ["B", 0.892, 0.6782, 0.1393]]}, "run_times": ["r²SCAN and HSE06 on the channel's crystal in our DFT code (4 atoms): 11 s on 16 vCPUs (Intel Xeon).", "melt, quench and vibrations of the glass with PET-MAD, 6 runs (136 atoms): 2,813 to 3,064 s each on 4 vCPUs (AMD EPYC).", "r²SCAN relaxation of the glass in our DFT code, 6 runs (136 atoms): 104 to 662 s each on 16 vCPUs (AMD EPYC, Intel Xeon).", "levels of the glass in our DFT code, once with HSE06 and twice with dielectric-dependent PBE0, 6 runs (136 atoms): 250 to 452 s each on 16 vCPUs (AMD EPYC, Intel Xeon).", "melt and quench of the insulator on the channel with PET-MAD, 10 runs (314 atoms): 1,206 to 2,616 s each on 16 vCPUs (AMD EPYC, Intel Xeon).", "r²SCAN relaxation of the stack in our DFT code, 10 runs (404 atoms): 323 to 1,519 s each on 16 vCPUs (AMD EPYC, Intel Xeon)."]}